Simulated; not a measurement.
{"formula": "MgTiZn2", "space_group": "P4/mmm", "property": "relaxed structure and formation energy", "method": {"name": "r²SCAN", "program": "dft", "known_error": "On alloys and other crystals with few anions or none in our tests, it missed measured formation enthalpies by 0.05 eV per atom and volumes by 1.5% on average. Its competing phases and elements may have used any of our builds. Put on one zero, their energies agreed within 0.13 meV per atom in nine of ten, but about one magnetic run in fifty ended in another state."}, "notes": ["A learned potential took the relaxation's first steps, and DFT finished it. No distortion of lower symmetry was looked for, except any that an order of spins or orbitals brings, so the crystal may be unstable against one.", "The hull is built from a list of measured and predicted phases of these elements, in the same method. Most of those were relaxed by a learned potential and then loosely by DFT, which in a few left the potential's cell as it was.", "In our tests the cohesive energies of 22 transition metals missed by 0.4 eV per atom on average, and a compound carries its elements' errors in proportion.", "The states at the Fermi level are averaged over about 0.1 eV.", "The formation energy is relative to hcp Mg, ω-Ti (lower in r²SCAN than its usual form) and hcp Zn.", "r²SCAN can give a metal moments that are too large, or that the real one lacks, and can choose the wrong order."], "caution": "Some of these results are doubtful; see the notes after them.", "values": {"formation_energy_eV_per_atom": -0.17, "energy_above_hull_meV_per_atom": 47, "cohesive_energy_eV_per_atom": 2.51, "band_gap_eV": 0.0, "states_at_fermi_level_per_eV_per_atom": 0.34, "unenhanced_sommerfeld_coefficient_mJ_per_K2_per_mol_of_atoms": 0.81, "density_g_per_cm3": 5.22, "volume_Å3_per_atom": 16.15, "magnetic_order": "ferromagnetic", "kind_of_order_is_decided_in_this_method": false, "net_moment_μB_per_formula_unit": 1.0, "dimensions_of_bonding": 3, "is_polar": false, "nearest_neighbours_Å": {"Ti–Zn": 2.77, "Mg–Zn": 2.81}, "neighbours": {"Mg": "8 Zn at 2.81 Å and 4 Mg at 2.96 Å [cuboctahedron]", "Ti": "8 Zn at 2.77 Å and 4 Ti at 2.96 Å [cuboctahedron]", "Zn": "4 Ti at 2.77 Å, 4 Mg at 2.81 Å and 4 Zn at 2.96 Å [cuboctahedron]"}, "shortest_distances_of_other_pairs_Å": {"Mg–Ti": 3.7}, "lowest_mixture_of_other_formulas": [{"formula": "TiZn2", "space_group": "P6_3/mmc", "share_of_atoms": 0.75, "formation_energy_eV_per_atom": -0.29, "structure_is_from": "the Materials Project"}, {"formula": "Mg", "share_of_atoms": 0.25}], "energy_above_that_mixture_meV_per_atom": 47}, "structure": {"cell": {"a": 2.957, "c": 7.391}, "sites": [["Mg", "1a", 0, 0, 0], ["Ti", "1b", 0, 0, 0.5], ["Zn", "2h", 0.5, 0.5, 0.2549]], "relaxed_in": "r²SCAN", "before_relaxation": {"source": "a calculated one from the Alexandria database", "space_group": "P4/mmm", "cell": {"a": 2.978, "c": 7.428}, "sites": [["Mg", "1a", 0, 0, 0], ["Ti", "1b", 0, 0, 0.5], ["Zn", "2h", 0.5, 0.5, 0.2578]]}}, "notes_on_the_results": {"notes": ["Another structure of this formula, one from Alexandria in space group P4/mmm too but with its atoms arranged differently, lies 13 meV per atom above the crystal.", "The magnetic order is undecided, since the lowest states are too close to rank with confidence."]}, "run_times": {"relaxation_and_ground_state": ["The learned potential PET-MAD, first guess at the structure, which DFT may not use (4 atoms): 15 s on 4 vCPUs (AMD EPYC).", "r²SCAN single point, 10 runs: from 6 s (4 atoms, 486 k-points, light settings) to 13 s (8 atoms, 288 k-points, spin-polarised, light settings) on 4 vCPUs (AMD EPYC), summing to 97 s.", "r²SCAN single point, 4 runs (spin-polarised): from 7 s (16 atoms, 144 k-points, light settings) to 41 s (16 atoms, 768 k-points) on 16 vCPUs (AMD EPYC), summing to 73 s.", "r²SCAN relaxation, 2 runs (4 atoms, 576 k-points, spin-polarised, 6 steps): 19 to 23 s each on 4 vCPUs (AMD EPYC).", "r²SCAN relaxation, 4 runs (spin-polarised): from 18 s (4 atoms, 3,072 k-points, 4 steps) to 84 s (16 atoms, 768 k-points, 6 steps) on 16 vCPUs, summing to 2.4 min.", "r²SCAN single point with band energies (4 atoms, 3,072 k-points, bands at 288 k-points, spin-polarised): 12 s on 16 vCPUs (AMD EPYC).", "Together these used 72 vCPU-minutes."]}}